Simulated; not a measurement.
{"formula": "ZnInAsSe", "space_group": "R3m", "property": "band gap under pressure", "method": {"name": "r²SCAN+rVV10, from cells of slightly less and more volume with the shape and atoms relaxed, at 0 K", "program": "our DFT code", "known_error": "In our tests of r²SCAN on nine mostly stiff crystals without moments, the gap's dE/d ln V was on average 1.0 eV from the measured one and its dE/dP 7 meV per GPa, though a soft crystal's error per GPa can be many times that."}, "caution": "The crystal's structure or ground state is in some doubt; see the notes after the results.", "values": {"gap_slope_with_pressure_meV_per_GPa": 51.0, "gap_slope_with_log_volume_eV": -3.13, "least_direct_gap_slope_with_log_volume_eV": -3.13, "hydrostatic_bulk_modulus_GPa": 61.5}, "structure": {"cell": {"a": 4.174, "c": 20.265}, "sites": [["Zn", "3a", 0, 0, 0], ["In", "3a", 0, 0, 0.4972], ["As", "3a", 0, 0, 0.1194], ["Se", "3a", 0, 0, 0.6281]], "relaxed_in": "r²SCAN+rVV10", "starting_structure": "a calculated one from the Alexandria database"}, "ground_state": {"method": "r²SCAN+rVV10", "program": "our DFT code", "energy_above_hull_meV_per_atom": 49, "band_gap_eV": 0.62, "magnetic_order": "none"}, "repeats": [{"of": "a calculation under pressure", "report": ["This is VASP's calculation of the response to pressure, in r²SCAN+rVV10, after the crystal was relaxed again.", "Under pressure: with 2% less and more volume (steps of 0.02 in ln V), and the shape and atoms relaxed, the pressure changes by +1.28 and −1.19 GPa, which is a bulk modulus of 61.6 GPa.", "The r²SCAN+rVV10 gap changes by +62 meV when squeezed and by −65 meV when stretched, so dE/d ln V is −3.18 eV and dE/dP is 51.5 meV per GPa.", "The gap stays direct, so the least direct gap has the same slope.", "To allow for noise, this repeat takes a kink 1.5 times as large as a first run would. It may leave a strained cell's shape less fully relaxed, and doesn't refine its search for the band edges."], "run_times": {"this_calculation": ["The learned potential PET-OMat, finite-difference Hessian to precondition DFT's relaxation, 4 runs (4 atoms): 8 to 9 s each on 4 vCPUs, summing to 34 s."]}}], "notes_on_the_results": {"notes": ["With 2% less and more volume (steps of 0.02 in ln V), and the shape and atoms relaxed, the pressure changes by +1.28 and −1.17 GPa, which is a bulk modulus of 61.5 GPa. Each 1% of volume changes a by 0.34% and c by 0.32%.", "The r²SCAN+rVV10 gap changes by +61 meV when squeezed and by −64 meV when stretched, so dE/d ln V is −3.13 eV and dE/dP is 51.0 meV per GPa.", "The gap stays direct, so the least direct gap has nearly the same slope.", "The remaining notes are on the crystal's structure and ground state.", "At its size, the gap in r²SCAN+rVV10 is typically 20 to 40% too narrow, by our tests, and can be under half the real one."]}, "run_times": {"this_property": ["Our DFT code, r²SCAN+rVV10 relaxation in a fixed cell, 5 runs (4 atoms, 392 k-points): from 8 s (1 step) to 16 s (4 steps) on 4 vCPUs (AMD EPYC), summing to 60 s.", "Our DFT code, r²SCAN+rVV10 single point with band energies, 3 runs (4 atoms, 256 k-points, bands at 39 k-points): 8 to 9 s each on 4 vCPUs (AMD EPYC), summing to 25 s.", "Together these used 5.7 vCPU-minutes."]}}